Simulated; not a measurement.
{"formula": "Rb2BaSnSe4", "space_group": "I-42m", "property": "orbital make-up of the electronic states", "method": {"name": "r²SCAN+rVV10, with Löwdin's projections of the states", "program": "our DFT code", "known_error": "In our tests on 61 crystals, our DFT code and VASP agreed within 0.05 eV on a centre and 1 point on a share nine times in ten, but another choice of orbitals often changes a share by 10 to 60% of itself, and typically moves a centre by 0.1 eV, or by 0.3 for an early metal's d and 0.7 for a metal's p."}, "notes": ["Our DFT code projects the states on free atoms' orbitals, made orthogonal by Löwdin's method, and our own script averages over energy, so counts and shares are approximate.", "A shell's centre is the mean energy of the middle 80% of its filled states, over all its element's atoms, and its marks are the means around their 10% and 90% points. Its count includes its share of the bonds, so a formally empty shell has one too.", "Energies are from the valence-band top, and states are counted down to −17 eV. A shell may have gaps between its marks, so its centre is a mean and needn't be a level. Weight in a distant band can pull a mark far out, and the centre too.", "The shares of the highest filled and the lowest empty state are means over any states that are degenerate with them. Those within 0.3 eV can differ, since a flatter band nearby can outweigh that state.", "The rest of the states lies in shells that aren't named, such as most elements' outer s, or in no orbital, as between the atoms. At the lowest empty state it is so large that the named shells are a poor description. Most metals' empty p shells aren't projected on, so their neighbours' counts and shares take in part of that weight.", "The empty d shell of Ba is projected on for the shares, and not for the counts.", "The d shell of Ba is wide enough to take in part of the neighbours' states, so its weight in the filled states can be too high.", "These states are calculated without spin–orbit coupling, which would split Ba 5p, Rb 4p, Se 4p and Sn 5p.", "The remaining notes are on the crystal's structure and ground state.", "The gap in r²SCAN+rVV10 is typically 20 to 30% too narrow, by our tests."], "values": {"filled_shells": {"Rb 4p": {"electrons_per_atom": 6.0, "centre_eV": -10.11, "lower_mark_eV": -10.5, "upper_mark_eV": -9.9}, "Ba 5p": {"electrons_per_atom": 6.0, "centre_eV": -12.4, "lower_mark_eV": -12.9, "upper_mark_eV": -11.3}, "Sn 5s": {"electrons_per_atom": 1.3, "centre_eV": -7.11, "lower_mark_eV": -12.4, "upper_mark_eV": -5.9}, "Sn 5p": {"electrons_per_atom": 2.1, "centre_eV": null, "lower_mark_eV": null, "upper_mark_eV": -1.9}, "Se 4p": {"electrons_per_atom": 5.0, "centre_eV": -1.09, "lower_mark_eV": -3.2, "upper_mark_eV": -0.3}}, "shares_within_0.3_eV_of_the_valence_band_top_percent": {"Se 4p": 95, "Ba 5d": 2, "the rest": 3}, "shares_within_0.3_eV_of_the_conduction_band_bottom_percent": {"Se 4p": 41, "Sn 5s": 21, "Ba 5d": 6, "the rest": 32}, "shares_of_the_highest_filled_state_percent": {"Se 4p": 98, "the rest": 2}, "shares_of_the_lowest_empty_state_percent": {"Se 4p": 33, "Sn 5s": 17, "Ba 5d": 5, "the rest": 46}}, "structure": {"cell": {"a": 8.153, "c": 7.858}, "sites": [["Rb", "4c", 0, 0.5, 0], ["Ba", "2a", 0, 0, 0], ["Sn", "2b", 0, 0, 0.5], ["Se", "8i", 0.1805, 0.1805, 0.3091]], "relaxed_in": "r²SCAN+rVV10", "starting_structure": "a calculated one, made by putting other elements into a structure from the Materials Project or the Crystallography Open Database and relaxing it with the learned potential PET-OMat"}, "ground_state": {"method": "r²SCAN+rVV10", "program": "our DFT code", "energy_above_hull_meV_per_atom": 10, "magnetic_order": "none"}, "notes_on_the_results": {"notes": ["Part of Sn 5p lies far down, among the s bands, which pull its lower mark down to −11.7 eV, and can pull its centre too, which comes out at −4.20 eV, so neither is given as a value.", "The highest energy at which Rb 4p holds most of the states is −9.84 eV, and the next band begins 3.75 eV above that. The highest energy at which Ba 5p holds most of the states is −12.49 eV, and the next band begins 0.10 eV above that."]}, "run_times": {"this_property": ["Our DFT code, r²SCAN+rVV10 single point with density of states, 2 runs (8 atoms, 5×5×5 k-mesh, 10×10×10 k-mesh for the density of states): 23 to 38 s each on 16 vCPUs (Intel Xeon).", "Of these, the runs added for the analysis of the shells (methods run: r²SCAN+rVV10) used 6.1 vCPU-minutes.", "Of these, the runs added for the analysis of the band edges (methods run: r²SCAN+rVV10) used 10 vCPU-minutes.", "A calculation may also rest on runs that weren't added for it."]}}